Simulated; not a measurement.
{"formula": "ScMgPtAu", "space_group": "F-43m", "property": "Mössbauer parameters", "of": {"nucleus": "197Au"}, "method": {"name": "r²SCAN", "program": "dft", "known_error": "In our tests on ten salts, and no alloy, its splittings missed the measured ones by 0.4 mm/s on average, and by as much where they were small."}, "notes": ["The parameters are for atoms at rest. They are calculated with harder PAW data than usual. Velocities are for the γ ray of 77.3 keV.", "The line was fitted to shifts from −1.47 to +2.45 mm/s, so one outside that range may be further off.", "The values leave out spin–orbit coupling."], "structure": {"cell": {"a": 6.542}, "sites": [["Sc", "4a", 0, 0, 0], ["Mg", "4b", 0.5, 0.5, 0.5], ["Pt", "4c", 0.25, 0.25, 0.25], ["Au", "4d", 0.75, 0.75, 0.75]], "relaxed_in": "r²SCAN", "starting_structure": "a calculated one from the Open Quantum Materials Database"}, "values": {"sites": {"Au": {"isomer_shift_mm_per_s": null, "quadrupole_splitting_mm_per_s": 0}}}, "ground_state": {"method": "r²SCAN", "program": "dft", "energy_above_hull_meV_per_atom": 22, "magnetic_order": "none"}, "notes_on_the_results": {"notes": ["At Au the isomer shift comes out as +5.08 mm/s.", "By Löwdin's projections, Au's d orbitals hold 9.68 electrons. These counts move charge from anions to cations, so they compare only between sites with like neighbours, and to about 0.03 electron.", "The isomer shift is against a source in Pt, from the density at the nucleus by a straight line that is fitted to the measured shifts of 12 sites. It misses those by nearly a fifth of their range, so the shift isn't given as a value."]}, "run_times": {"this_property": ["r²SCAN single point with electric field gradients, 2 runs (4 atoms, 800 eV cutoff): 25 s (18×18×18 k-mesh) and 46 s (24×24×24 k-mesh) on 4 vCPUs (AMD EPYC).", "r²SCAN single point (4 atoms, 15×15×15 k-mesh): 10 s on 4 vCPUs (AMD EPYC).", "Together these used 5.4 vCPU-minutes."]}}